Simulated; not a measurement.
{"fragment": "CoO(tmeda)", "formula": "CoC6H16N2O", "abbreviations": {"tmeda": "tetramethylethylenediamine, C6H16N2"}, "face": "Co(0001)", "about": "Part of a network of reactions for the thermal atomic layer deposition of Co on itself. The slab was cut from the crystal at rev-vdW-DF2's lattice (a = 2.478, c = 4.003 Å), and is 6.0 Å thick, with its lowest 50% of atoms held. It's a magnet in rev-vdW-DF2, with up to 1.7 μB on an atom, and the learned potentials that proposed its structures take no spin. In rev-vdW-DF2's tests of this slab with Cl, CO and an adatom, a finer k-mesh than the energies' moved an energy of adsorption by up to 0.02 eV (1.2%), a wider cell (where the site was the same) by 0.01 eV (0.7%), and more held layers by 0.02 eV (0.9%), where the percentages are of those energies' mean size. r²SCAN+rVV10 makes the clean slab a stronger magnet than rev-vdW-DF2 does (1.80 μB an atom against 1.67), and can stand apart on it: counted from CH₄ and H₂, it puts a C atom 0.67 eV higher, against at most 0.13 on the pure metals without spin.", "method": "Plane-wave PAW DFT. rev-vdW-DF2 made the structures and vibrations, from starts that learned potentials proposed, and r²SCAN+rVV10, optB88-vdW and RPBE are single points on those structures. optB88-vdW is close kin to rev-vdW-DF2, so their agreement shows little, and RPBE has no dispersion, so it binds large fragments too weakly. A star marks what is adsorbed. Each fragment is alone in its cell on a clean face, where a film that grows is crowded and rough. Energies are electronic, with no zero-point energy unless they say so. The slab is Co100, with its lowest 50 atoms held, in a cell of 1.33 nm² by 25 Å, with a dipole correction. Its k-mesh is 2×2 shifted for structures and 2×2 shifted for energies, which are extrapolated from a Gaussian smearing of 0.2 eV. Each energy had a search for lower electronic states. rev-vdW-DF2's also tested for a magnet, and the other methods have spin only where it found one. Free molecules and solids were relaxed in rev-vdW-DF2 too, in cells and meshes of their own, and each method has one cutoff for them and the slab. Atoms count as bonded within 1.22 times the sum of their covalent radii plus 0.1 Å, and hollows of different stacking aren't told apart. Wavenumbers are with the slab held still, so by the reduced mass the stretch of a bond to one of its atoms is too low, by up to about half where that atom is much the lighter.", "search": "The learned potential PET-MAD relaxed 112 starts, which were made by docking it at random sites. It then tried 96 changes to the lowest. Another learned potential relaxed 144 more starts. DFT relaxed 4 of the proposed structures.", "known_errors": ["Against 9 binding energies of H, O and small molecules on Ru, Rh and Ir, derived from measurements, the mean absolute error was 0.33 eV (29% of the mean size) in rev-vdW-DF2, 0.49 (43%) in r²SCAN+rVV10, 0.33 (29%) in optB88-vdW and 0.29 (25%) in RPBE. In rev-vdW-DF2, all of them were too strong. RPBE's error is mostly that of NH₃ and two alkanes, which it binds too weakly or not at all. In rev-vdW-DF2, 7 differences between them of over 0.2 eV (0.61 on average) were 25% off, and 100% had the right sign. So rev-vdW-DF2 missed our pass mark (0.2 eV and 25%, with differences under 50% off and 85% right in sign). Trends between faces are barely tested. No measured case had a halogen, a precursor or a large ligand, or was on Mo or a compound.", "In all 26 whole reactions that were checked against tabulated enthalpies (of metal halides, carbonyls and RuO₄), all four methods put the way from the gaseous precursor to the film too far uphill, by a mean 1.6 to 1.9 eV a molecule (47% to 57% of the mean size). Their spread doesn't show this error, and how it's shared among the steps is unknown.", "A random 75 early fragments were searched again, about three times as hard and from another seed. In rev-vdW-DF2 that found a state over 0.1 eV lower (3% of a mean formation energy) in 6 of them, by at most 0.8 eV. The larger ones among them had had about 50 to 65 starts on PET-MAD, where later ones have 112."], "formation_energy_eV": {"reaction": "Co(solid) + 6 CH4(g) + 2 NH3(g) + H2O(g) → CoO(tmeda)* + 8 H2(g)", "rev-vdW-DF2": 4.26, "r²SCAN+rVV10": 4.22, "optB88-vdW": 3.96, "RPBE": 7.47, "range": "3.51 eV, 71% of their mean size (0.30 eV without RPBE)", "signs": "agree"}, "in_rev-vdW-DF2": {"bonded": "Co to 3 Co; O to 3 Co", "bonds_to_the_slab_Å": {"Co1–Co(s)": [2.28, 2.35, 2.75], "O26–Co(s)": [1.93, 1.94, 1.96]}, "own_bonds_Å": {"Co1–N6": 2.17, "C2–N6": 1.48, "N6–C7": 1.48, "N6–C11": 1.48, "C11–C14": 1.51, "Co1–N17": 2.18, "C14–N17": 1.48, "N17–C18": 1.48, "N17–C22": 1.48, "Co1–O26": 2.0}, "bader_charge_e": -0.28, "bader_charges_e": {"Co1": 0.63, "C2": 0.28, "N6": -0.96, "C7": 0.29, "C11": 0.31, "C14": 0.31, "N17": -0.95, "C18": 0.29, "C22": 0.29, "O26": -1.03}, "work_function_eV": {"clean": 5.22, "with_it": 3.46}, "d_band_centre_of_the_bonded_atoms_when_clean_eV": -1.39, "moment_of_the_cell_μB": {"clean": 165.6, "with_it": 167.59}, "largest_move_of_a_slab_atom_Å": 0.11, "wavenumbers_cm-1": "43 53 60 73 100 114 129 165 193 197 207 235 246 262 276 279 295 304 360 370 385 408 433 439 453 468 584 760 785 923 931 988 995 1005 1029 1051 1077 1079 1107 1141 1167 1195 1219 1223 1265 1267 1335 1367 1386 1387 1410 1414 1419 1421 1422 1426 1436 1437 1439 1445 1453 1456 2877 2878 2881 2886 2887 2897 2962 2964 2978 2982 2984 2998 3019 3027 3029 3030", "poses_and_their_eV_above_it_on_the_structures_mesh": [["Co to 3 Co; O to 3 Co", 0.0], ["Co to 3 Co; O to 3 Co", 0.02]], "structure_Å": "Co1 0.00 0.00 1.89; C2 -0.15 -2.34 3.60; H3 -0.06 -2.98 2.71; H4 -1.18 -1.97 3.65; H5 0.07 -2.95 4.50; N6 0.81 -1.22 3.49; C7 2.17 -1.77 3.35; H8 2.89 -0.95 3.19; H9 2.21 -2.43 2.47; H10 2.46 -2.35 4.25; C11 0.77 -0.38 4.71; H12 1.68 0.24 4.72; H13 0.80 -1.01 5.62; C14 -0.46 0.50 4.73; H15 -0.47 1.13 5.65; H16 -1.37 -0.11 4.75; N17 -0.52 1.35 3.52; C18 0.47 2.45 3.59; H19 1.50 2.05 3.58; H20 0.33 3.05 4.51; H21 0.36 3.09 2.71; C22 -1.87 1.95 3.43; H23 -2.09 2.55 4.32; H24 -1.92 2.59 2.54; H25 -2.62 1.15 3.31; O26 -1.87 -0.38 1.33; Co(s) -0.71 -1.19 0.00; Co(s) 1.74 -1.08 0.06; Co(s) 0.59 1.12 0.00; Co(s) -1.93 1.09 0.08; Co(s) -3.21 -1.12 0.10"}, "run_times": ["a search for a fragment's poses with the learned potential PET-MAD (126 atoms): 1,436 s on 16 vCPUs (Intel Xeon).", "relaxations with a learned potential, and not DFT (126 atoms): 33 s on one shared H100.", "rev-vdW-DF2 relaxation of a slab, 5 runs (100 to 126 atoms): 225 to 1,274 s each on 16 vCPUs (AMD EPYC).", "rev-vdW-DF2 single point on a slab, with a search for lower electronic states, 3 runs (100 to 126 atoms): 289 to 685 s each on 16 vCPUs (AMD EPYC, Intel Xeon).", "r²SCAN+rVV10 single point on a slab, with a search for lower electronic states, 2 runs (100 to 126 atoms): 836 to 1,321 s each on 16 vCPUs (Intel Xeon).", "optB88-vdW single point on a slab, with a search for lower electronic states, 2 runs (100 to 126 atoms): 289 to 404 s each on 16 vCPUs (AMD EPYC).", "RPBE single point on a slab, with a search for lower electronic states, 2 runs (100 to 126 atoms): 297 to 1,088 s each on 16 vCPUs (AMD EPYC, Intel Xeon).", "rev-vdW-DF2 force constants of an adsorbate by finite differences in the DFT code, 5 runs (126 atoms): 2,062 to 6,355 s each on 16 vCPUs (AMD EPYC, Intel Xeon)."]}